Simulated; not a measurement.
{"formula": "PdPt5Zn6", "space_group": "P2/m", "property": "plasma frequency and Fermi velocity", "method": {"name": "r²SCAN", "program": "The DFT code and BoltzTraP2 26.3.1", "known_error": "In our tests on 28 metals, its plasma frequencies missed the measured ones by 13% in the median and were mostly too high, most of all in the magnets Fe and FeSn, at 1.7 and 2.6 times the measured."}, "notes": ["BoltzTraP2 interpolated the bands from 2559 irreducible k-points. The sums over the Fermi surface are at 300 K, without spin–orbit coupling. The plasma frequency is Drude's, unscreened. All electrons are taken to have one mean free path λ, which isn't calculated. Correlations that make electrons heavier are left out."], "values": {"plasma_frequency_eV": 6.85, "rms_fermi_velocity_1e5_m_per_s": 11.6, "resistivity_times_mean_free_path_1e-16_ohm_m2": 12.6, "lowest_plasma_frequency_eV": 5.96, "highest_plasma_frequency_eV": 8.24, "resistivity_times_mean_free_path_along_best_axis_1e-16_ohm_m2": 8.77, "resistivity_times_mean_free_path_along_worst_axis_1e-16_ohm_m2": 16.5}, "structure": {"cell": {"a": 4.476, "b": 5.727, "c": 6.683, "beta": 98.79}, "sites": [["Pd", "1a", 0, 0, 0], ["Pt", "1b", 0, 0.5, 0], ["Pt", "2m", 0.3365, 0, 0.6693], ["Pt", "2n", 0.3346, 0.5, 0.6683], ["Zn", "2j", 0.5, 0.2499, 0], ["Zn", "4o", 0.165, 0.2499, 0.3341]], "relaxed_in": "r²SCAN", "starting_structure": "a calculated one from the Alexandria database"}, "ground_state": {"method": "r²SCAN", "program": "dft", "energy_above_hull_meV_per_atom": 0, "magnetic_order": "none"}, "notes_on_the_results": {"notes": ["The plasma frequency is 8.24 eV at 25° from [101], 6.10 at 2° from [10−1] and 5.96 along b, with a root mean square of 6.85. On their own k-mesh, these sums have 0.19 states per eV and atom at the Fermi level.", "The resistivity times λ is 8.77 × 10⁻¹⁶ Ω m² at 25° from [101], 15.8 at 2° from [10−1] and 16.5 along b, with a harmonic mean of 12.6."]}, "run_times": {"this_property": ["r²SCAN single point with band energies, 9 runs (12 atoms, 270 k-points): from 14 s (bands at 138 k-points) to 35 s (bands at 923 k-points) on 16 vCPUs (AMD EPYC), summing to 3.8 min.", "BoltzTraP2, band interpolation and Boltzmann transport, 4 runs (12 atoms): from 8 s (7 bands, 923 irreducible k-points) to 27 s (7 bands, 2,559 irreducible k-points) on 4 vCPUs (AMD EPYC), summing to 56 s.", "Together these used 64 vCPU-minutes."]}}